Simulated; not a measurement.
{"formula": "Ca2YPt2", "space_group": "P4/mbm", "property": "optical response and colour of a metal", "method": {"name": "r²SCAN", "program": "dft", "known_error": "In our tests on 21 metals, its reflectance near 633 nm missed the measured one by 4 percentage points in the median, but by 19 to 28 in copper, TiN and AuAl₂, and in an earlier test by 38 in VN."}, "notes": ["The spectrum is that of independent particles, without local fields or spin–orbit coupling. The free electrons' damping isn't calculated, but taken as 0.1 eV. The transitions between bands are smeared by 0.1 eV, and their lifetimes, which would smooth peaks and dips, are left out.", "A reflectance is a flat surface's at normal incidence, and the colour is that of its mirror reflection in daylight. They and ε are means over polarisations. The film is free-standing and has that mean ε, and the sunlight is AM1.5G. The sphere is far smaller than the wavelength, and a value for a range is a mean over photon energy.", "The lowest plasmon is taken as the first energy at which ε₁ rises through zero with an ε₂ under 2, or under 5 if that zero is sharp. The strongest peak of energy loss can lie far higher. Over 8 eV ε₁ often grazes zero, so the plasmon can be many eV wide, and another zero could have counted. Its energy hasn't been tested against measurement."], "values": {"unscreened_plasma_energy_of_free_electrons_eV": 2.88, "least_unscreened_plasma_energy_over_polarisations_eV": 2.53, "polarisation_of_plasmon_and_onset": "along c", "lowest_plasmon_eV": 9.36, "interband_onset_eV": null, "reflectance_percent": {"450 nm": 45, "550 nm": 47, "633 nm": 53, "650 nm": 53}, "permittivity_at_633_nm": {"ε1": -2.0, "ε2": 17}, "interband_ε2": {"0.5 eV": 46, "0.75 eV": 31, "1 eV": 18, "1.25 eV": 26, "1.5 eV": 26, "2 eV": 16, "3 eV": 9.3, "5 eV": 6.2}, "plasmonic_quality_−ε1/ε2_at_633_nm": 0.12, "colour_CIELAB": {"L*": 75, "a*": 4, "b*": 4, "C*": 6}, "sunlight_absorbed_by_an_opaque_piece_percent": 46, "daylight_through_a_10_nm_film_percent": 33, "width_of_hyperbolic_range_eV": 0.0, "absorption_of_a_small_sphere_in_water_um2_per_um3": {"400 to 700 nm": 21, "700 to 1350 nm": 5.9}, "mean_interband_ε2_from_800_to_2500_nm": 28}, "structure": {"cell": {"a": 7.428, "c": 4.4}, "sites": [["Ca", "4g", 0.1653, 0.6653, 0], ["Y", "2b", 0, 0, 0.5], ["Pt", "4h", 0.369, 0.869, 0.5]], "relaxed_in": "r²SCAN", "starting_structure": "a calculated one from the Alexandria database"}, "ground_state": {"method": "r²SCAN", "program": "dft", "energy_above_hull_meV_per_atom": 96, "magnetic_order": "none"}, "notes_on_the_results": {"notes": ["The free electrons' plasma energy is 2.88 eV (2.5 across c and 3.5 along c). The plasmon is given for light polarised along c, where the crystal conducts best. That polarisation's ε₁ first rises through zero at 2.22 eV, but with an ε₂ of 7.5 that is too damped to count as a plasmon. The lowest zero that is sharp, or has little loss, is the plasmon at 9.36 eV.", "Up to 8 eV, the mean ε₂ of the transitions between bands has local peaks of 28 at 1.4 eV and 10 at 3.7 eV. For light polarised along c, the ε₂ of the transitions between bands is already over 1 at 0.3 eV, the lowest energy that is looked at, so no onset is given. A clear window, in which it stays under 1 just above the plasmon, is looked for only where the plasmon lies under 5 eV.", "At 633 nm, depending on the polarisation, it reflects 56% across c and 47% along c, a contrast of 8 points by the unrounded values.", "The absorption of a small sphere of it in water has no strong, clear peak between 0.5 and 5 eV, but rises to 85 μm² per μm³ by 5 eV. The sphere's plasmon needs ε₁ near −3.5 and a small ε₂.", "From 3.69 eV to 5.05 eV, ε₁ is negative for one polarisation and positive for another, and that is the widest of several such stretches. But to count as hyperbolic it has to be larger in size than ε₂ in both, and no such range is 0.05 eV wide. Within that stretch it comes nearest at 4.56 eV, where ε is −4.4 + 6.8i across c and 2.5 + 6.2i along c."]}, "run_times": {"this_property": ["r²SCAN single point with independent-particle optics (10 atoms, 224 k-points, 112-point k-mesh for the optics, 186 bands, k·p interpolation between the k-points): 3.7 min on 4 vCPUs (Intel Xeon)."]}}